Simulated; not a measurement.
{"formula": "BaCuIn2Sn", "space_group": "I4mm", "property": "electron–phonon coupling and superconductivity", "method": {"name": "Harmonic phonons and their coupling to the electrons by linear response in r²SCAN, without spin–orbit coupling, and then the isotropic Eliashberg equations, with an assumed μ* of 0.13, the conventional value (arXiv:cond-mat/9604124), which we take at the phonons' root mean square energy", "program": "dft", "known_error": "In our tests on 39 superconductors it gave 0.3 to 5.5 times the measured transition temperature, and typically 1.3 times, on 20 its λ was typically 1.5 times the value inferred from experiment, and a few metals that hardly superconduct, or don't, got transitions of up to 12 K."}, "notes": ["The mesh of phonons stands for a supercell 12 Å wide. The electrons' smearing of 0.4 eV, with which the phonons were calculated, can hide a weak charge-density wave. For the sums over the Fermi surface, the phonons and their coupling were interpolated onto a much denser mesh.", "A transition temperature of zero means that none was found down to 0.1 K.", "Our own script gets the gap at 0 K, which is Δ and not 2Δ, from the isotropic transition by Mitrović's fit, the coherence length from that gap, and the penetration depth from λ and the plasma energy, as means over directions for a crystal without defects."], "caution": "Some of these results are doubtful; see the notes after them.", "values": {"electron_phonon_coupling_lambda": 0.39, "lambda_by_the_element_that_moves": {"Ba": 0.09, "Cu": 0.06, "In": 0.16, "Sn": 0.08}, "three_lowest_branches_share_of_lambda_percent": 31, "most_strongly_coupled_share_of_the_zone_that_gives_half_of_lambda_percent": 36, "superconducting_temperature_K": 0.15, "superconducting_temperature_at_other_mu_star_K": {"0.10": 0.37, "0.16": 0}, "superconducting_temperature_anisotropic_K": 0.16, "superconducting_temperature_by_mcmillans_formula_K": 0.18, "superconducting_temperature_by_allen_and_dynes_formula_K": 0.18, "superconducting_gap_meV": 0.023, "london_penetration_depth_nm": 52, "coherence_length_nm": 5000, "sommerfeld_coefficient_with_phonon_enhancement_mJ_per_K2_per_mol_of_formula_units": 5.9, "states_of_both_spins_at_fermi_level_per_eV_per_atom": 0.36, "plasma_energy_eV": 4.5, "root_mean_square_fermi_speed_1e6_m_per_s": 0.75, "coupling_weighted_logarithmic_mean_phonon_energy_meV": 9.9, "coupling_weighted_root_mean_square_phonon_energy_meV": 12, "lambda_times_mean_square_phonon_energy_meV2": 54, "phonon_energy_below_which_half_of_lambda_lies_meV": 10, "highest_phonon_energy_meV": 21}, "structure": {"cell": {"a": 4.736, "c": 11.811}, "sites": [["Ba", "2a", 0, 0, 0], ["Cu", "2a", 0, 0, 0.3738], ["In", "4b", 0, 0.5, 0.2627], ["Sn", "2a", 0, 0, 0.5976]], "relaxed_in": "r²SCAN", "starting_structure": "a guess, made by putting other elements into another crystal's structure, and relaxing or resizing it with learned potentials"}, "ground_state": {"method": "r²SCAN", "program": "dft", "energy_above_hull_meV_per_atom": 9, "magnetic_order": "none"}, "notes_on_the_results": {"notes": ["The anisotropic transition temperature is from equations that let the gap vary over the Fermi surface, and follow the density of states away from the Fermi level. At a quarter of that temperature, the middle 90% of the states at the Fermi level have gaps of 0.020 to 0.026 meV, a spread of 27% of their mean. With a transition under 1 K, that spread is unsure, and isn't among the values.", "With an eighth of the points on the mesh for the Fermi surface, λ comes out 1% lower, and the transition within 0.1 K. The full mesh's density of states is within 3% of the converged one. The phonons' own mesh wasn't refined. The phonons were calculated directly at none of the wavevectors that would double the primitive cell, so an instability there could be missed."]}, "run_times": {"this_property": ["r²SCAN single point, 2 runs (5 atoms): 8 s (75 k-points) and 27 s (864 k-points) on 4 vCPUs (Intel Xeon).", "r²SCAN relaxation (5 atoms, 288 k-points, 6 steps): 28 s on 4 vCPUs (Intel Xeon).", "r²SCAN relaxation (5 atoms, 864 k-points, 7 steps): 10 s on 16 vCPUs (Intel Xeon).", "r²SCAN DFPT electron–phonon coupling with its ground state, Boltzmann resistivity and Eliashberg equations (5 atoms, 243 k-points, 9-point q-mesh, 9,000-point fine k- and q-mesh): 36 min on 16 vCPUs (Intel Xeon).", "Together these used 9.6 vCPU-hours."]}}